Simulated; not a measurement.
{"title": "First ligand exchange, on α-cristobalite SiO₂(101) with 4.9 single silanols per nm²: SnEt₄ binds at O–H and loses Et as C₂H₆", "sort": "first ligand exchange", "process": "Steps of this sort occur in a precursor's half-cycle of atomic layer deposition. These molecules and this surface are one of many combinations that were calculated for comparison, and need not be a working process.", "equation": "O–H* + SnEt₄ → O–SnEt₃* + C₂H₆", "notation": "A star marks what is bound to the surface. Et is ethyl.", "surface": "α-cristobalite SiO₂(101) with 4.9 single silanols per nm²", "molecules": ["SnEt₄, tetraethyltin", "C₂H₆, ethane"], "series": [{"series": "on several surfaces: SnEt₄ binds at X–H and loses Et as C₂H₆", "what_changes": "the surface", "here": "α-cristobalite SiO₂(101) with 4.9 single silanols per nm²"}, {"series": "on α-cristobalite SiO₂(101) with 4.9 single silanols per nm²: MEt₄ binds at O–H and loses Et as C₂H₆", "what_changes": "the central atom M", "here": "Sn"}, {"series": "on α-cristobalite SiO₂(101) with 4.9 single silanols per nm²: SnL₄ binds at O–H and loses L as HL", "what_changes": "the ligand L", "here": "Et"}], "method": {"slab": "The slab was cut from the bulk crystal, with two sheets of tetrahedra. Its lowest layers are held at the bulk's places, and their cut bonds are capped with H. Its top was annealed with the learned potential PET-MAD-S 1.6, and r²SCAN+rVV10 then chose among several forms. The cell has r²SCAN+rVV10's own lattice constants. For this record DFT relaxed all but the 40 held atoms of the slab's 112 (Si₃₂H₁₆O₆₄), in a periodic cell of 12.86 by 12.86 Å at 99° (1.63 nm²) that is 27.5 Å high. Any DFT that went into making the slab beforehand, as for its lattice constants, was done in our DFT code, another plane-wave PAW code.", "dft": "Plane-wave PAW DFT in VASP 6.6.1, with a cutoff of 500 eV, the Γ point alone, Gaussian smearing of 0.01 eV and a dipole correction. Each gas is one molecule in a box, at the same cutoff. The PAW datasets are VASP's C_GW_new, H_GW, O_GW_new, Si and Sn_d, whose projectors are applied in real space on slabs. Structures were converged on r²SCAN+rVV10's own forces, to 0.03 eV/Å unless a doubt says otherwise, by our optimiser, in which a learned potential only chooses the next point. Each energy is then a single point from a fresh start, with its total moment held at a whole number. Where a closed shell on a slab had orbitals that polarise easily, or a narrow gap, a start with opposed moments was tried too, and a triplet if that won, if the gap was narrow or, in r²SCAN+rVV10, if one atom had filled and empty levels close together. A molecule with a small gap was tried at other total moments. Other methods began from r²SCAN+rVV10's moments, and on a slab kept an open shell's total. The lowest state is given, and that search can miss a lower one. The values in HSE06-D3(BJ), rev-vdW-DF2 and RPBE are such single points on r²SCAN+rVV10's structures, and not those methods' own minima or saddles. RPBE has no dispersion term, so can put a state that dispersion binds, as it does a large adsorbed molecule, far too high. Short launches in RPBE start each run, seed its spins, and print the charges of r²SCAN+rVV10's orbitals, which they then hold still. Their energies and forces, of which VASP can warn, aren't used.", "search": "Paths were searched with the potential PET-MAD (PET-MAD-S 1.6, learned from r²SCAN without spin), with D3(BJ) added. From 16 choices of reacting atoms it relaxed 262 poses with the bonds half made, tried to climb from 33 of them to saddles, and drove the bonds from 20 other starts, and found 44 paths, repeats included. The choices were of these sorts: at an OH bonded to one Si, with that group's own hydrogen; at an OH bonded to one Si, with the proton of a neighbour, an OH bonded to one Si; at an OH bonded to one Si, with that group's own hydrogen, from a start that also touches an OH bonded to one Si. A second learned potential made 192 further searches for saddles and relaxed 200 poses of the adsorbed gas. 8 of the lowest paths were then tried in DFT. The record gives one that runs downhill from the gas if there is one, and otherwise the lowest, preferring those without side reactions. Each saddle has a negative curvature in DFT, and was followed down on both sides. A lower path, or another reaction altogether, may exist. Any barrier between the gas and the path's start wasn't searched for in DFT.", "clusters": "A value “on a cluster” is the slab's in HSE06-D3(BJ), plus the named method's less HSE06-D3(BJ)'s on C8H24OSiSn, which is cut from each structure around the reacting atoms, with H on its 3 cut bonds. A gas is its own cluster. Those runs are PySCF's, all-electron and scalar-relativistic (X2C), with density fitting and no counterpoise correction. The functionals are in x2c-TZVPPall with added diffuse functions, and the VV10 and rVV10 terms are evaluated on densities that were converged without them. Whatever the cluster leaves out, such as most of a molecule's binding by dispersion, stays the hybrid's. As a test of the cut, the change from r²SCAN+rVV10 to HSE06-D3(BJ) in the barrier differs by 0.01 eV between cluster and slab, or 1% of that value. In six other cases, ωB97M-V's values on a cluster lay a mean 0.07 eV (6%) from its values on the whole slab in our DFT code, mostly binding more, and 0.19 eV (25%) for one adsorption.", "zero_point_terms": "They are harmonic, from the vibrations of 20 atoms at and around the reacting bonds, with all the others held. Each is for r²SCAN+rVV10's own states, and needn't suit a method whose value is between others. None is given for a value whose free molecule isn't wholly among those atoms. DFT's are from central differences of 0.03 Å, which soften the turning of an X–H, so that a free H₂'s or HF's reads up to about 200i cm⁻¹. "}, "known_errors": ["This sort of step missed our check against measurements. Against 4 measured apparent activation energies, of silanes with silica's OH and of water with Al–CH₃, with zero-point terms added, r²SCAN+rVV10 was off by 0.27 eV on average (31% of their mean size), and too low in 2. On the same structures the error was 0.26 eV (30%) in HSE06-D3(BJ), 0.28 eV (33%) in rev-vdW-DF2, 0.48 eV (56%) in RPBE. Of 5 differences over 0.3 eV between those cases, r²SCAN+rVV10 had the right sign in 3, and was off by 0.45 eV (55%) on average. One reference was measured in supercritical CO₂, and one is our slope through two measured rates. No barrier of a metal precursor, or on a nitride, was checked. As a rough test of energies, one molecule's ligand exchanges in r²SCAN+rVV10 released this share of a whole cycle's measured heat, which includes the film's condensation: 72% for Al₂O₃. These checks, and any counts of repeated searches, are from calculations in our DFT code, another code. On our DFT code's structures for 81 cases, VASP's barriers and energies differed from that code's by a mean 0.016 eV in r²SCAN+rVV10 (1.4% of their mean size), by 0.009 eV or less in HSE06-D3(BJ) and RPBE (under 1%), and by 0.031 eV in rev-vdW-DF2 (3%). In the 38 quickest of 64 cases that were repeated whole, r²SCAN+rVV10's values differed by a median 0.013 eV (1%). But three of those searches ended with another path or site, and had values up to fourfold, or 1.5 eV, apart.", "In 97 random steps of this kind, searched with one potential, a second search with twice the tries found a path more than 0.1 eV lower, or one with no barrier, in 16, where barriers averaged 0.9 eV. Three slower ones hadn't ended, and neither search can find a mechanism that wasn't among its routes.", "In our DFT code, a finer k-mesh moved barriers and reaction energies by under 0.01 eV on average (under 1%), and by 0.17 eV at most.", "Energies are electronic ones, extrapolated to no smearing, with no zero-point, thermal or entropy terms and no spin–orbit coupling. They hold for this slab and coverage, and the slab's size wasn't varied for this case."], "reacting_bonds": {"site_and_mechanism": "at an OH bonded to one Si, with that group's own hydrogen", "bonds_to_form": ["H109–C122", "Sn113–O105"], "bonds_to_break": ["O105–H109", "Sn113–C122"]}, "outcome": "One saddle was found on the path.", "values": [{"quantity": "barrier", "definition": "The energy of the saddle less that of the adsorbed complex. The path itself starts 0.17 eV above the latter, and no barrier between those two was calculated.", "eV": {"r²SCAN+rVV10": 0.98, "HSE06-D3(BJ)": 1.13, "rev-vdW-DF2": 0.9, "RPBE": 1.04, "ωB97M-V on a cluster": 1.21}, "agreement": "The slab's 3 methods with dispersion span 0.23 eV, or 23% of r²SCAN+rVV10's value.", "zero_point_term_to_add_eV": {"r²SCAN+rVV10": -0.11}}, {"quantity": "saddle's energy from the gas", "definition": "The energy of the saddle less that of the reactants apart. It's negative where the saddle lies below the gas's level.", "eV": {"r²SCAN+rVV10": 0.27, "HSE06-D3(BJ)": 0.36, "rev-vdW-DF2": 0.3, "RPBE": 1.56, "ωB97M-V on a cluster": 0.46}, "agreement": "The slab's 3 methods with dispersion agree on the sign, and span 0.09 eV, or 33% of r²SCAN+rVV10's value. RPBE, without dispersion, has the same sign as r²SCAN+rVV10."}, {"quantity": "reverse barrier", "definition": "The energy of the saddle less that of the path's end.", "eV": {"r²SCAN+rVV10": 2.04, "HSE06-D3(BJ)": 2.17, "rev-vdW-DF2": 1.94, "RPBE": 2.15, "ωB97M-V on a cluster": 2.28}, "agreement": "The slab's 3 methods with dispersion span 0.23 eV, or 11% of r²SCAN+rVV10's value.", "zero_point_term_to_add_eV": {"r²SCAN+rVV10": -0.11}}, {"quantity": "largest rise", "definition": "Each method's own largest rise from one state to a later one, between the reactants and the products, among the states that it calculated. In r²SCAN+rVV10 it's from the adsorbed complex to the saddle.", "eV": {"r²SCAN+rVV10": 0.98, "HSE06-D3(BJ)": 1.13, "rev-vdW-DF2": 0.9, "RPBE": 1.56, "ωB97M-V on a cluster": 1.21}, "agreement": "The slab's 3 methods with dispersion span 0.23 eV, or 23% of r²SCAN+rVV10's value.", "zero_point_term_to_add_eV": {"r²SCAN+rVV10": -0.11}}, {"quantity": "adsorption energy", "definition": "The energy of the adsorbed complex less that of the reactants apart. It's negative where the gas binds, before it reacts. Only places near the reacting sites were searched.", "eV": {"r²SCAN+rVV10": -0.7, "HSE06-D3(BJ)": -0.77, "rev-vdW-DF2": -0.6, "RPBE": 0.52, "ωB97M-V on a cluster": -0.75}, "agreement": "The slab's 3 methods with dispersion agree on the sign, and span 0.17 eV, or 24% of r²SCAN+rVV10's value. RPBE, without dispersion, has the opposite sign to r²SCAN+rVV10."}, {"quantity": "reaction energy", "definition": "The energy of the products apart less that of the reactants apart. It's negative where the step releases energy. The surface after was relaxed from this path's end, and may not be in its lowest form.", "eV": {"r²SCAN+rVV10": -1.45, "HSE06-D3(BJ)": -1.47, "rev-vdW-DF2": -1.34, "RPBE": -0.73, "ωB97M-V on a cluster": -1.5}, "agreement": "The slab's 3 methods with dispersion agree on the sign, and span 0.13 eV, or 9% of r²SCAN+rVV10's value. RPBE, without dispersion, has the same sign as r²SCAN+rVV10."}, {"quantity": "reaction energy to the lowest product found", "definition": "The same equation's energy, to the lowest product of a separate search over sites and conformers, which a learned potential proposed and DFT relaxed. No path to that product was calculated. This case's series take this value. Its route or site, before it relaxed: at an OH bonded to one Si, with that group's own hydrogen, from a start that also touches an OH bonded to one Si. In it O98 is bonded to H102 and Si74; O106 is bonded to Si82 and Sn113; Sn113 is bonded to O106, C115, C136 and C129. It's the lower of the two in r²SCAN+rVV10, but in RPBE the product of the plain reaction energy lies lower.", "eV": {"r²SCAN+rVV10": -1.51, "HSE06-D3(BJ)": -1.52, "rev-vdW-DF2": -1.42, "RPBE": -0.7}, "agreement": "The slab's 3 methods with dispersion agree on the sign, and span 0.10 eV, or 7% of r²SCAN+rVV10's value. RPBE, without dispersion, has the same sign as r²SCAN+rVV10."}, {"quantity": "reaction energy before anything leaves", "definition": "The energy of the path's end less that of the reactants apart.", "eV": {"r²SCAN+rVV10": -1.76, "HSE06-D3(BJ)": -1.81, "rev-vdW-DF2": -1.64, "RPBE": -0.59, "ωB97M-V on a cluster": -1.82}, "agreement": "The slab's 3 methods with dispersion agree on the sign, and span 0.17 eV, or 10% of r²SCAN+rVV10's value. RPBE, without dispersion, has the same sign as r²SCAN+rVV10."}, {"quantity": "desorption energy of what leaves", "definition": "The energy of the products apart less that of the path's end. It includes the surface's relaxation afterwards, and no barrier to it was searched for.", "eV": {"r²SCAN+rVV10": 0.31, "HSE06-D3(BJ)": 0.33, "rev-vdW-DF2": 0.3, "RPBE": -0.14, "ωB97M-V on a cluster": 0.32}, "agreement": "The slab's 3 methods with dispersion agree on the sign, and span 0.03 eV, or 10% of r²SCAN+rVV10's value. RPBE, without dispersion, has the opposite sign to r²SCAN+rVV10.", "zero_point_term_to_add_eV": {"r²SCAN+rVV10": -0.02}}], "rate_constants": {"about": "log₁₀ of rates in s⁻¹ over one saddle at one site, by harmonic transition-state theory. Each takes its method's energies, and r²SCAN+rVV10's quantum vibrations of the atoms that the zero-point terms cover, with those under 50 cm⁻¹ raised to that. The spread is that of the methods with dispersion. It isn't the whole error, since tunnelling, other paths, anharmonic motion and the other atoms' entropy are left out. None is given where a barrier is too low for the theory, or from a molecule that the method binds by under 3kT. They haven't been checked against measurements, and aren't rates of growth or etching.", "tables": [{"of": "From the adsorbed complex over the saddle. The molecule can desorb instead, so this doesn't rank gases by how readily they react.", "rates": [{"celsius": 100, "log10_per_second": {"r²SCAN+rVV10": 0.9, "HSE06-D3(BJ)": -1.2, "rev-vdW-DF2": 1.9, "RPBE": null, "ωB97M-V on a cluster": -2.3}, "spread_in_decades": 4.2}, {"celsius": 200, "log10_per_second": {"r²SCAN+rVV10": 3.4, "HSE06-D3(BJ)": 1.7, "rev-vdW-DF2": 4.1, "RPBE": null, "ωB97M-V on a cluster": 0.8}, "spread_in_decades": 3.3}, {"celsius": 300, "log10_per_second": {"r²SCAN+rVV10": 5.0, "HSE06-D3(BJ)": 3.6, "rev-vdW-DF2": 5.6, "RPBE": null, "ωB97M-V on a cluster": 2.9}, "spread_in_decades": 2.7}, {"celsius": 400, "log10_per_second": {"r²SCAN+rVV10": 6.1, "HSE06-D3(BJ)": 4.9, "rev-vdW-DF2": 6.6, "RPBE": null, "ωB97M-V on a cluster": 4.3}, "spread_in_decades": 2.3}]}, {"of": "Backwards from the path's end over the saddle. The molecule can desorb instead, so this doesn't rank gases by how readily they react.", "rates": [{"celsius": 100, "log10_per_second": {"r²SCAN+rVV10": -14.8, "HSE06-D3(BJ)": -16.6, "rev-vdW-DF2": -13.5, "RPBE": null, "ωB97M-V on a cluster": -18.1}, "spread_in_decades": 4.6}, {"celsius": 200, "log10_per_second": {"r²SCAN+rVV10": -9.3, "HSE06-D3(BJ)": -10.7, "rev-vdW-DF2": -8.4, "RPBE": null, "ωB97M-V on a cluster": -12.0}, "spread_in_decades": 3.6}, {"celsius": 300, "log10_per_second": {"r²SCAN+rVV10": -5.8, "HSE06-D3(BJ)": -7.0, "rev-vdW-DF2": -5.0, "RPBE": null, "ωB97M-V on a cluster": -7.9}, "spread_in_decades": 2.9}, {"celsius": 400, "log10_per_second": {"r²SCAN+rVV10": -3.3, "HSE06-D3(BJ)": -4.3, "rev-vdW-DF2": -2.6, "RPBE": null, "ωB97M-V on a cluster": -5.1}, "spread_in_decades": 2.5}]}]}, "notes": ["HSE06-D3(BJ)'s exact exchange is on VASP's coarser grid (PRECFOCK = Fast). "], "states": {"about": "All of these are r²SCAN+rVV10's, unless a key names another method. An atom's number is its place in the cell, and a bonded neighbour is any atom within about 1.3 times the sum of the covalent radii, which at a saddle can be a mere contact. Energies count from the surface before the step, with any arriving gas far away. An imaginary wavenumber is from DFT's curvature along a direction that the optimiser's model gave, so its size is roughly a lower limit. Stiff vibrations are the harmonic ones above 1300 cm⁻¹, of the atoms around the reacting bonds alone. A slab's gap and edges are those of the whole thin slab at its k-points, surface states and underside included, so they aren't the material's own. Where a molecule has no bound empty level, its LUMO is a state of its box. The dipole is the whole cell's, and is positive where its positive end is on top. Bader's charges are from VASP's smooth valence density, in basins that critic2 found, and in tests lay up to 0.23 e from those of our DFT code (about 6% of Si's, and 10% of H's). ", "in_order": [{"state": "the surface before the step", "is": "a minimum", "lengths_Å": {"O105–H109": 0.96}, "stiff_vibrations_per_cm": [3773], "bonded_neighbours_Å": {"O105": "H109 0.96, Si81 1.63", "H109": "O105 0.96"}, "bader_charges_e": {"O105": -1.49, "H109": 0.69}, "gap_eV": {"r²SCAN+rVV10": 6.71, "HSE06-D3(BJ)": 7.75}, "band_edges_from_the_vacuum_eV": {"r²SCAN+rVV10": {"highest_filled": -8.31, "lowest_empty": -1.6}, "HSE06-D3(BJ)": {"highest_filled": -9.2, "lowest_empty": -1.44}}, "dipole_e_Å": -0.1}, {"state": "the arriving gas", "is": "a molecule of SnC₈H₂₀", "lengths_Å": {"Sn113–C122": 2.17}, "bonded_neighbours_Å": {"Sn113": "C115 2.17, C129 2.17, C122 2.17, C136 2.17", "C122": "H127 1.09, H126 1.09, C121 1.53, Sn113 2.17"}, "bader_charges_e": {"Sn113": 1.48, "C122": -0.31}, "homo_lumo_gap_eV": {"r²SCAN+rVV10": 5.77, "HSE06-D3(BJ)": 6.06}}, {"state": "the adsorbed complex", "is": "a minimum off the path, the lowest that was found with the gas whole, which may lie at another site", "energy_eV": -0.7, "lengths_Å": {"Sn113–C122": 2.19, "C122–H109": 2.48, "H126–H109": 2.08}, "bonded_neighbours_Å": {"H109": "O105 0.96", "Sn113": "C115 2.17, C136 2.18, C129 2.18, C122 2.19", "C122": "H126 1.10, H127 1.10, C121 1.53, Sn113 2.19", "H126": "C122 1.10"}, "bader_charges_e": {"H109": 0.7, "Sn113": 1.46, "C122": -0.36, "H126": 0.02, "sum over the atoms from the gas": 0.03}, "gap_eV": {"r²SCAN+rVV10": 4.71, "HSE06-D3(BJ)": 5.44}, "dipole_e_Å": 0.05}, {"state": "the path's start", "is": "a minimum", "energy_eV": -0.54, "lengths_Å": {"H109–C122": 2.26, "Sn113–O105": 3.34, "O105–H109": 0.97, "Sn113–C122": 2.19}}, {"state": "the saddle", "is": "a saddle", "energy_eV": 0.27, "lengths_Å": {"H109–C122": 1.31, "Sn113–O105": 2.84, "O105–H109": 1.36, "Sn113–C122": 2.39}, "angles_deg": {"O105–H109–C122": 170, "Sn113–C122–H109": 63, "H109–O105–Sn113": 47, "C122–Sn113–O105": 60}, "imaginary_wavenumber_per_cm": 967, "bonded_neighbours_Å": {"O105": "Si81 1.60", "H109": "C122 1.31, Sn113 2.15", "Sn113": "H109 2.15, C136 2.15, C129 2.16, C115 2.17, C122 2.39", "C122": "H126 1.10, H127 1.10, H109 1.31, C121 1.53, Sn113 2.39"}, "bader_charges_e": {"O105": -1.5, "H109": 0.36, "Sn113": 1.56, "C122": -0.37}, "gap_eV": {"r²SCAN+rVV10": 5.34, "HSE06-D3(BJ)": 6.01}, "dipole_e_Å": 0.66}, {"state": "the path's end", "is": "a minimum", "energy_eV": -1.76, "lengths_Å": {"H109–C122": 1.09, "Sn113–O105": 2.03, "O105–H109": 6.95, "Sn113–C122": 6.73}, "bonded_neighbours_Å": {"O105": "Si81 1.60, Sn113 2.03", "H109": "C122 1.09", "Sn113": "O105 2.03, C115 2.16, C136 2.16, C129 2.16", "C122": "H109 1.09, H127 1.09, H126 1.10, C121 1.52"}, "bader_charges_e": {"O105": -1.5, "H109": -0.01, "Sn113": 1.67, "C122": 0.06}, "gap_eV": {"r²SCAN+rVV10": 5.19, "HSE06-D3(BJ)": 5.89}, "dipole_e_Å": 0.48}, {"state": "the surface after the step", "is": "a minimum", "lengths_Å": {"Sn113–O105": 2.03}, "bonded_neighbours_Å": {"O105": "Si81 1.60, Sn113 2.03", "Sn113": "O105 2.03, C115 2.15, C136 2.16, C129 2.17"}, "bader_charges_e": {"O105": -1.5, "Sn113": 1.67}, "gap_eV": {"r²SCAN+rVV10": 5.23, "HSE06-D3(BJ)": 5.9}, "band_edges_from_the_vacuum_eV": {"r²SCAN+rVV10": {"highest_filled": -6.25, "lowest_empty": -1.03}, "HSE06-D3(BJ)": {"highest_filled": -6.82, "lowest_empty": -0.92}}, "dipole_e_Å": 0.52}, {"state": "the leaving gas", "is": "a molecule of C₂H₆", "lengths_Å": {"H109–C122": 1.09}, "bonded_neighbours_Å": {"H109": "C122 1.09", "C122": "H109 1.09, H126 1.09, H127 1.09, C121 1.52"}, "bader_charges_e": {"H109": -0.01, "C122": 0.11}, "homo_lumo_gap_eV": {"r²SCAN+rVV10": 8.34, "HSE06-D3(BJ)": 8.75}}]}, "structures": {"about": "Positions in Å of the reacting groups and the atoms that hold them, with the vacuum along +z. The slab is periodic in its plane, so two bonded atoms may be printed a cell apart. The minima and saddles are r²SCAN+rVV10's.", "the path's start": "Si81 5.09 12.23 12.73; O105 4.94 11.42 14.13; H109 5.71 11.39 14.70; Sn113 5.16 12.74 17.20; C114 4.64 11.86 20.11; C115 5.25 13.03 19.34; H116 3.58 11.73 19.87; H117 5.14 10.91 19.87; H118 4.71 11.99 21.19; H119 6.30 13.17 19.62; H120 4.73 13.96 19.58; C121 7.83 11.60 15.95; C122 6.61 11.14 16.76; H123 7.57 11.97 14.95; H124 8.34 12.43 16.45; H125 8.55 10.79 15.82; H126 6.93 10.79 17.75; H127 6.12 10.27 16.30; C128 2.82 10.69 16.74; C129 3.11 12.18 16.70; H130 1.75 10.47 16.59; H131 3.07 10.24 17.71; H132 3.39 10.15 15.98; H133 2.92 12.59 15.70; H134 2.47 12.73 17.40; C135 4.52 15.19 15.40; C136 5.70 14.55 16.13; H137 3.67 15.38 16.07; H138 4.15 14.55 14.59; H139 4.80 16.15 14.95; H140 6.51 14.32 15.43; H141 6.11 15.24 16.88", "the saddle": "Si81 5.01 12.19 12.79; O105 4.70 11.44 14.17; H109 5.65 11.10 15.08; Sn113 5.19 12.23 16.86; C114 5.83 10.72 19.51; C115 6.16 12.02 18.78; H116 4.75 10.61 19.68; H117 6.16 9.84 18.96; H118 6.31 10.68 20.50; H119 7.24 12.12 18.63; H120 5.85 12.89 19.37; C121 7.95 11.44 15.53; C122 6.66 10.67 15.80; H123 7.93 11.88 14.53; H124 8.12 12.25 16.24; H125 8.81 10.77 15.57; H126 6.66 10.19 16.79; H127 6.59 9.80 15.13; C128 3.07 9.95 16.72; C129 3.18 11.45 16.97; H130 2.03 9.62 16.78; H131 3.65 9.37 17.45; H132 3.44 9.68 15.73; H133 2.57 12.02 16.26; H134 2.81 11.71 17.97; C135 4.36 14.85 15.40; C136 5.58 14.17 16.00; H137 3.57 15.01 16.14; H138 3.94 14.27 14.58; H139 4.63 15.84 15.00; H140 6.37 14.03 15.25; H141 6.02 14.76 16.82", "the path's end": "Si81 5.08 12.19 12.78; O105 4.94 11.41 14.17; H109 11.21 9.22 16.25; Sn113 5.44 11.98 16.06; C114 6.95 9.39 16.90; C115 7.22 10.81 16.41; H116 6.40 9.38 17.85; H117 6.36 8.82 16.18; H118 7.89 8.85 17.05; H119 7.75 10.80 15.45; H120 7.85 11.36 17.11; C121 11.22 11.34 15.75; C122 11.84 9.95 15.74; H123 10.24 11.33 15.26; H124 11.08 11.70 16.77; H125 11.84 12.07 15.22; H126 12.82 9.93 16.25; H127 11.97 9.57 14.72; C128 3.20 9.93 16.51; C129 3.65 11.28 17.05; H130 2.27 9.60 16.98; H131 3.94 9.14 16.69; H132 3.03 9.97 15.43; H133 2.88 12.05 16.89; H134 3.84 11.24 18.13; C135 4.53 14.89 15.41; C136 5.72 14.12 15.99; H137 3.61 14.73 15.97; H138 4.33 14.61 14.37; H139 4.73 15.97 15.41; H140 6.63 14.30 15.41; H141 5.93 14.44 17.01"}, "run_times": ["search for the step's paths with the learned potential PET-MAD and D3(BJ) (141 atoms): 5,034 s on 16 vCPUs (Intel Xeon).", "first guesses at the step's saddles with the learned potential PET-MAD and D3(BJ) (141 atoms): 460 s on 16 vCPUs (Intel Xeon).", "searches for saddles and their ends with a learned potential, and not DFT, 3 runs (141 atoms): 20 to 128 s each on one shared H100.", "relaxations with a learned potential, and not DFT, 2 runs (133 to 141 atoms): 17 to 31 s each on one shared H100.", "checks of the proposed structures with the learned potential PET-MAD and D3(BJ), 2 runs (141 atoms): 79 to 197 s each on 8 vCPUs (AMD EPYC, Intel Xeon).", "search for the lowest product with the learned potential PET-MAD and D3(BJ) (141 atoms): 576 s on 16 vCPUs (Intel Xeon).", "single points of a molecule or a capped cluster in HSE06-D3(BJ), ωB97M-V, r²SCAN+rVV10, in a triple-zeta basis, in PySCF, 4 runs (6 to 29 atoms): 26 to 256 s each on 8 vCPUs (AMD EPYC).", "single points of a molecule or a capped cluster in HSE06-D3(BJ), ωB97M-V, r²SCAN+rVV10, in a triple-zeta basis, in PySCF, 3 runs (35 atoms): 241 to 289 s each on 16 vCPUs (AMD EPYC, Intel Xeon)."]}